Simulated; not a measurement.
{"conductor": "ZrN (rock salt)", "space_group": "Fm-3m (225)", "shape": "a free-standing wire along [100]", "atoms_in_the_bare_cut's_repeat": "Zr16N16", "nominal_diameter_nm_at_r²SCAN's_lattice": 1.03, "series": ["The wires of ZrN (rock salt) along [100]"], "about": "The ballistic conductance counts the channels that are open along the current, with the atoms at rest. It's the most that this perfect periodic structure could pass, with ideal contacts, and isn't a resistivity: a real line conducts far less once it's longer than a mean free path, and roughness can scatter its surface's states most.", "method": "Plane-wave PAW DFT in VASP, in r²SCAN, PBEsol, RPBE and PBEsol+SOC, at 450 eV, with the datasets N and Zr_sv, about 11 Å of vacuum and no dipole correction. The structure is r²SCAN's, and in PBEsol and RPBE it's scaled evenly to that method's own bulk volume, without being relaxed again. PBEsol+SOC adds spin–orbit coupling to PBEsol's converged potential, without further self-consistency. The self-consistent run, which gives the work function, has a Gaussian smearing of 0.06 eV, and k-points that span 60 Å or more. In its fixed potential we took the bands and their slopes at 42 k-points in r²SCAN, on a mesh that is 3 times as fine near the Fermi level. Our own script then continued each level linearly across its cell of that mesh, found the chemical potential at 300 K, and averaged the number of open channels over the electrons' energies. The bulk's values are calculated likewise, along the same direction. The nominal diameter and cross-section are those of a cylinder that holds the conductor's atoms at the bulk's mean volume for an atom. The excess energy is at 0 K, over as much of the bulk crystal as its atoms make. 1 fΩ m² is 10⁻¹⁵ Ω m², and one quantum is 77.5 µS.", "structure_found_by": "Of the round cuts of about this diameter through the crystal, we took the one that breaks the fewest bonds for its girth and keeps near the formula, by a count of bonds and not by DFT. It keeps r²SCAN's bulk lattice along its axis, in the shortest repeat. PBEsol relaxed all its atoms, both as cut and from a shaken start with no symmetry. The shaken one ended no lower, to within 9 meV, so r²SCAN then relaxed the other. Longer repeats and other packings weren't searched, so it needn't be the lowest form, and a real wire might reconstruct or break up. r²SCAN's relaxation has 0.1 eV of smearing, and k-points that span 80 Å or more. With those it also tried a start with parallel moments and one with mixed signs. No moment of 0.1 μB stayed that lowers the cell by 3 meV, so the final runs start with no spin.", "tests": "Our sums gave free electrons' exact conductance within 1% in one, two and three dimensions, but they can miscount at a node or a small gap, usually upwards, unless the mesh there is very fine. Several metals' bulk conductances are within about 1% of those that a second code, our DFT code, gave by another method, and CoSi's and CuAl2's within 3%. A finer mesh moved most tested bulks' by at most about 1%. In six wires, of Cu, Ru, Mo, NiAl, CoSi and NbAs, a cutoff of 600 eV, 5 Å more vacuum or denser k-points in the self-consistent run moved r²SCAN's conductance by at most 1.3%, its excess energy by 0.2% and its work function by 0.09 eV (2%). Two other settings matter more. ", "lab_check": "The conductance hasn't been checked against measurements. The work functions missed our check, on 24 clean faces of ten elements, in films of 1.5 nm or more, against Derry, Kern and Worth's recommended values (as arXiv:1902.07811 quotes them). On average r²SCAN's were 0.28 eV (5.9%) off, PBEsol's 0.20 eV (4.2%) and RPBE's 0.41 eV (8.7%), mostly too low, where our mark was 5%. Their changes between faces were 38 to 43% off, against a mark of 35%, though about 89% had the right sign.", "results": {"r²SCAN": {"ballistic_conductance_along": {"[100]": {"in_quanta_of_2e2_over_h": 9.14, "per_area_of_the_cross_section_per_fOhm_m2": 0.843, "the_bulk's_per_fOhm_m2": 1.05, "over_the_bulk's": 0.803, "quanta_with_the_chemical_potential_shifted_by_eV": {"-0.2": 8.93, "-0.1": 9.02, "+0.1": 10.2, "+0.2": 11.8}, "conductivity_over_the_bulk's_if_all_states_had_one_lifetime": 0.543}}, "density_of_states_at_the_chemical_potential_per_eV_and_atom_of_the_conductor": 0.511, "the_bulk's_density_of_states": 0.323, "work_function_eV": 2.17, "excess_energy_eV_per_atom": 0.56, "excess_energy_per_nominal_surface_J_m2": 1.93}, "PBEsol": {"lengths_scaled_by": 0.9931, "ballistic_conductance_along": {"[100]": {"in_quanta_of_2e2_over_h": 10.5, "per_area_of_the_cross_section_per_fOhm_m2": 0.979, "the_bulk's_per_fOhm_m2": 1.06, "over_the_bulk's": 0.925, "quanta_with_the_chemical_potential_shifted_by_eV": {"-0.2": 8.54, "-0.1": 9.6, "+0.1": 10.5, "+0.2": 11.9}, "conductivity_over_the_bulk's_if_all_states_had_one_lifetime": 0.553}}, "density_of_states_at_the_chemical_potential_per_eV_and_atom_of_the_conductor": 0.579, "the_bulk's_density_of_states": 0.324, "work_function_eV": 2.35, "excess_energy_eV_per_atom": 0.57, "excess_energy_per_nominal_surface_J_m2": 1.99}, "RPBE": {"lengths_scaled_by": 1.0071, "ballistic_conductance_along": {"[100]": {"in_quanta_of_2e2_over_h": 10.2, "per_area_of_the_cross_section_per_fOhm_m2": 0.928, "the_bulk's_per_fOhm_m2": 1.03, "over_the_bulk's": 0.901, "quanta_with_the_chemical_potential_shifted_by_eV": {"-0.2": 8.84, "-0.1": 9.35, "+0.1": 10.6, "+0.2": 11.9}, "conductivity_over_the_bulk's_if_all_states_had_one_lifetime": 0.555}}, "density_of_states_at_the_chemical_potential_per_eV_and_atom_of_the_conductor": 0.61, "the_bulk's_density_of_states": 0.344, "work_function_eV": 2.2, "excess_energy_eV_per_atom": 0.438, "excess_energy_per_nominal_surface_J_m2": 1.49}, "PBEsol+SOC": {"lengths_scaled_by": 0.9931, "ballistic_conductance_along": {"[100]": {"in_quanta_of_2e2_over_h": 10.4, "per_area_of_the_cross_section_per_fOhm_m2": 0.977, "the_bulk's_per_fOhm_m2": 1.05, "over_the_bulk's": 0.928, "quanta_with_the_chemical_potential_shifted_by_eV": {"-0.2": 8.53, "-0.1": 9.66, "+0.1": 10.3, "+0.2": 11.1}, "conductivity_over_the_bulk's_if_all_states_had_one_lifetime": 0.553}}, "density_of_states_at_the_chemical_potential_per_eV_and_atom_of_the_conductor": 0.581, "the_bulk's_density_of_states": 0.324}}, "agreement_on_the_conductance_per_area": {"[100]": {"range_across_methods_as_percent_of_their_mean": 15, "it_is": "below the bulk's in every method"}}, "inside_the_wire": {"about": "In r²SCAN. The shares of the conductance along [100] weigh each state by its projections on the atoms' spheres, which favour d orbitals.", "a_bond_joins_atoms_of_the_ideal_cut_within_A": 2.75, "percent_of_the_bulk's_bonds_lost": 17, "mean_change_in_a_bond's_length_percent": -1.0, "widest_distance_across_between_nuclei_A": 9.4, "percent_of_atoms_that_lost_a_bond": 75, "percent_of_the_conductance_on_those": 69}, "structure_in_r²SCAN": {"repeat_A": [[4.5823, 0.0, 0.0]], "currents'_directions": {"[100]": [1.0, 0.0, 0.0]}, "atoms_A": [["Zr", 0.0, 3.556, 8.963], ["N", 2.291, 3.523, 8.964], ["Zr", 2.291, 5.175, 10.584], ["N", 0.0, 5.175, 10.614], ["Zr", 2.291, 5.175, 7.342], ["N", 0.0, 5.175, 7.313], ["Zr", 0.0, 6.794, 8.963], ["N", 2.291, 6.827, 8.963], ["Zr", 2.291, 2.046, 10.554], ["N", 0.0, 1.857, 10.64], ["Zr", 0.0, 3.584, 12.092], ["N", 2.291, 3.494, 12.282], ["Zr", 2.291, 2.046, 7.372], ["N", 0.0, 1.857, 7.286], ["Zr", 0.0, 3.584, 5.835], ["N", 2.291, 3.494, 5.645], ["Zr", 0.0, 6.766, 12.092], ["N", 2.291, 6.856, 12.282], ["Zr", 0.0, 6.766, 5.835], ["N", 2.291, 6.856, 5.645], ["Zr", 2.291, 8.304, 10.554], ["N", 0.0, 8.493, 10.641], ["Zr", 2.291, 8.304, 7.372], ["N", 0.0, 8.493, 7.286], ["Zr", 0.0, 0.58, 8.963], ["N", 2.291, 0.457, 8.964], ["Zr", 2.291, 5.175, 13.556], ["N", 0.0, 5.175, 13.679], ["Zr", 2.291, 5.175, 4.37], ["N", 0.0, 5.175, 4.247], ["Zr", 0.0, 9.77, 8.963], ["N", 2.291, 9.893, 8.963]]}, "run_times": ["r²SCAN relaxation of a bulk crystal, in VASP, 2 runs (2 atoms): 19 to 39 s each on 16 vCPUs (AMD EPYC, Intel Xeon).", "r²SCAN bands of a bulk crystal, in VASP (2 atoms): 324 s on 16 vCPUs (Intel Xeon).", "PBEsol relaxation of a bulk crystal, in VASP, 2 runs (2 atoms): 15 to 22 s each on 16 vCPUs (AMD EPYC).", "PBEsol bands of a bulk crystal, in VASP (2 atoms): 155 s on 16 vCPUs (AMD EPYC).", "RPBE relaxation of a bulk crystal, in VASP, 2 runs (2 atoms): 8 to 14 s each on 16 vCPUs (AMD EPYC, Intel Xeon).", "RPBE bands of a bulk crystal, in VASP (2 atoms): 183 s on 16 vCPUs (Intel Xeon).", "PBEsol bands with spin–orbit coupling of a bulk crystal, in VASP (2 atoms): 1,030 s on 16 vCPUs (AMD EPYC).", "PBEsol relaxation of a wire, in VASP, 2 runs (32 atoms): 457 to 874 s each on 32 vCPUs (AMD EPYC, Intel Xeon).", "r²SCAN relaxation of a wire, in VASP (32 atoms): 1,636 s on 32 vCPUs (Intel Xeon).", "r²SCAN single point of a wire, in VASP, 2 runs (32 atoms): 1,230 to 1,420 s each on 32 vCPUs (AMD EPYC).", "r²SCAN bands of a wire, in VASP (32 atoms): 2,615 s on 32 vCPUs (Intel Xeon).", "r²SCAN single point of a bulk crystal, in VASP (2 atoms): 51 s on 16 vCPUs (AMD EPYC).", "PBEsol bands of a wire, in VASP (32 atoms): 1,142 s on 32 vCPUs (Intel Xeon).", "PBEsol single point of a bulk crystal, in VASP (2 atoms): 50 s on 16 vCPUs (AMD EPYC).", "RPBE bands of a wire, in VASP (32 atoms): 1,342 s on 32 vCPUs (Intel Xeon).", "RPBE single point of a bulk crystal, in VASP (2 atoms): 72 s on 16 vCPUs (AMD EPYC).", "PBEsol bands with spin–orbit coupling of a wire, in VASP (32 atoms): 5,511 s on 32 vCPUs (AMD EPYC)."]}